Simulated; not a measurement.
{"formula": "KTi2F7", "space_group": "P2/m", "property": "effective masses", "method": {"name": "r²SCAN+U without spin–orbit coupling or phonons, as the bare bands' conductivity masses, averaged over each edge's carriers at 300 K", "program": "The DFT code and BoltzTraP2 26.3.1"}, "notes": ["A carrier's mass is the harmonic mean over directions.", "The distance to the next band is the least at one k-point, among the states within 0.1 eV of the edge.", "The moments are held in their order, which a real crystal may have lost at 300 K. Another order, even of nearly the same energy, can halve or double a heavy mass.", "Values are capped at 50 mₑ. A heavier mass is only rough, and the interpolation's noise can make it far too light.", "These masses can depend strongly on the U, and with the same U two codes differed by a quarter in one of our tests. Real carriers in such a crystal may hop as small polarons, which are left out.", "The remaining notes are on the crystal's structure and ground state.", "In our tests on five chlorides and bromides, the gap in r²SCAN with a U was up to 1.5 eV too narrow. We have tested no fluoride, whose gap may be several eV too narrow.", "r²SCAN+U can choose the wrong magnetic order, or give one to a crystal that really has none.", "A U can give moments to a compound with one d electron that really has none, as it does the metal SrVO₃, and VO₂, whose ions really pair.", "With a U, an order of the d orbitals can distort a crystal far more than it really does."], "caution": "Some of these results are doubtful; see the notes after them.", "structure": {"cell": {"a": 6.02, "b": 4.002, "c": 6.183, "beta": 116.64}, "sites": [["K", "1a", 0, 0, 0], ["Ti", "2n", 0.3085, 0.5, 0.6955], ["F", "1h", 0.5, 0.5, 0.5], ["F", "2m", 0.2975, 0, 0.6996], ["F", "2n", 0.0339, 0.5, 0.3296], ["F", "2n", 0.3374, 0.5, 0.0549]], "relaxed_in": "r²SCAN+U (U = 1.4 eV on Ti)", "starting_structure": "a calculated one from the Materials Project"}, "values": {"electron_mass_mₑ": 5.2, "electron_masses_by_direction_mₑ": {"along b": 2.6, "at 13° from c": 8.2, "at 13° from the normal to the bc plane": 15}, "electron_density_of_states_mass_mₑ": 5.7, "effective_density_of_conduction_states_at_300_K_per_cm3": 3.4e+20, "distance_to_the_next_conduction_band_of_its_spin_eV": 0.1, "hole_mass_mₑ": 35, "hole_masses_by_direction_mₑ": {"at 12° from c": 21, "along b": 36, "at 12° from the normal to the bc plane": "over 50"}, "hole_density_of_states_mass_mₑ": 20, "effective_density_of_valence_states_at_300_K_per_cm3": 2.3e+21, "distance_to_the_next_valence_band_of_its_spin_eV": 0.09}, "ground_state": {"method": "r²SCAN+U", "program": "dft", "energy_above_hull_meV_per_atom": 3, "magnetic_order": "antiferromagnetic"}, "notes_on_the_results": {"notes": ["Holes: 20.9 mₑ at 12° from c, 35.8 along b and 92 at 12° from the normal to the bc plane, with a harmonic mean of 34.6. Their density-of-states mass, with all bands and valleys, is 20.5 mₑ. At the edge's own wavevector, the next band of its spin lies 0.29 eV lower. Among the states within 0.1 eV of the edge, that vertical distance falls to about 0.09 eV.", "The gap of these bands, 1.84 eV, is well under HSE06's, 3.07, but HSE06 can overstate the gaps of such compounds, so either may be the nearer.", "The magnetic cell is twice as large as the crystal's primitive cell. That folds the bands, so the next band can be the same one, brought from another wavevector.", "The remaining notes are on the crystal's structure and ground state.", "The crystal's relaxation began in space group Cmmm with 10 atoms in the primitive cell, and didn't keep that symmetry."], "on_the_method": {"known_error": "We have no test on magnets or on bands as narrow as its electrons' and holes', whose masses depend strongly on the functional and the U, and whose real carriers often hop as small polarons."}}, "run_times": {"this_property": ["r²SCAN+U single point with band energies, 4 runs (20 atoms, 144 k-points, spin-polarised): from 16 s (bands at 57 k-points) to 55 s (bands at 320 k-points) on 16 vCPUs (AMD EPYC), summing to 2.9 min.", "BoltzTraP2, band interpolation and Boltzmann transport (20 atoms, 8 bands, 314 irreducible k-points): 4 s on 4 vCPUs (AMD EPYC).", "Together these used 46 vCPU-minutes."]}}